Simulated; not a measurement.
{"formula": "DyOF", "space_group": "R-3m", "property": "point defect", "of": {"defect": "Cl on O's site"}, "method": {"name": "HSE06 supercell at one k-point, with the atoms held where r²SCAN left them after a search in PBEsol, and corrected for its size", "program": "VASP 6.6.1, with our DFT code for the band gap and the permittivities, and pydefect 0.10.1 for the correction"}, "notes": ["Charges from +1 to −1 were calculated, in a supercell of 66 atoms whose images lie 10.0 Å apart. There, at one mean-value k-point, away from Γ, VASP relaxed ten defect structures with PBEsol, and then, with r²SCAN, the best at each charge that the defect held. A relaxation stops, often at its first step in the second functional, once it is predicted to gain under 4 meV more in the first or 8 meV in the second, and that gain is counted. One that runs out of steps may have up to 50 meV left. The size correction (after Kumagai and Oba) uses a static permittivity of 11.8 to 12.5 by axis.", "Only the nearest neighbours are listed, so longer bonds may be left out.", "The remaining notes are on the crystal's structure and ground state.", "Dy is calculated as trivalent, with its 4f electrons held in the core, so their moment and levels are left out. Its PAW file is pslibrary's, regenerated with an added f projector that was set by agreement with VASP.", "The gap in r²SCAN is usually too narrow, but the 4f levels that are left out, above all Pr's and Tb's, can really lie inside a wide gap, and make the real one narrower still."], "caution": "Some of these results are doubtful; see the notes after them.", "structure": {"cell": {"a": 3.789, "c": 18.845}, "sites": [["Dy", "6c", 0, 0, 0.2417], ["O", "6c", 0, 0, 0.1213], ["F", "6c", 0, 0, 0.3696]], "relaxed_in": "r²SCAN", "starting_structure": "a calculated one from the Materials Project"}, "values": {"host_band_gap_eV": 6.66, "stable_charges": [1, 0, -1], "transition_levels": [{"charges": "+1/0", "above_valence_band_eV": 5.63, "below_conduction_band_eV": 1.03}, {"charges": "0/-1", "above_valence_band_eV": 5.8, "below_conduction_band_eV": 0.86}]}, "ground_state": {"method": "r²SCAN", "program": "our DFT code", "energy_above_hull_meV_per_atom": 0, "magnetic_order_without_4f_moments": "none"}, "notes_on_the_results": {"notes": ["VASP then ran HSE06 on four of the defect's structures and on the perfect cell, with the atoms held. Those are the states that were stable in r²SCAN or might become so, and the hybrid hasn't tested any other charge. The valence-band top is the perfect cell's highest level, moved by r²SCAN's step from its k-point to the true top, and the gap of 6.7 eV is HSE06's by our DFT code. The 4f electrons of Dy are held in the core, so any band edge, level or trapping that they would bring is left out.", "As the Fermi level rises through the gap, the defect's charge goes from +1 to 0, then −1. (+1/0) lies 5.63 eV above the valence-band top and 1.03 eV below the conduction-band bottom. (0/−1) lies 5.80 eV above the valence-band top and 0.86 eV below the conduction-band bottom.", "Counting from the valence-band top, the study from r²SCAN's energies, in the same gap, has (+1/0) at 5.45 eV; (0/−1) unsettled at 5.95 eV. That study's energy at a charge of 0 isn't plain r²SCAN's, whose self-interaction tends to spread a carrier. The trapped electron's energy is taken from its orbital, as calculated in the same structure without that carrier. Not all of that study's levels are settled.", "At a charge of +1, it has 4 Dy at 2.53 to 2.67 Å, 3 F at 2.68 Å and 3 O at 2.88 Å, where O had 4 Dy at 2.26 Å, 3 F at 2.71 Å and 3 O at 2.78 Å. At a charge of 0, with one unpaired electron and 30% of the atoms' spin on one Dy, it has 4 Dy at 2.55 to 2.70 Å, 3 F at 2.67 to 2.71 Å and 3 O at 2.85 to 2.92 Å, where O had 4 Dy at 2.26 Å, 3 F at 2.71 Å and 3 O at 2.78 Å, and lies 0.3 Å off the site. At a charge of −1, it has 4 Dy at 2.55 to 2.72 Å, 3 F at 2.67 to 2.71 Å and 3 O at 2.82 to 2.94 Å, where O had 4 Dy at 2.26 Å, 3 F at 2.71 Å and 3 O at 2.78 Å, and lies 0.3 Å off the site.", "With self-interaction taken out, the study in r²SCAN traps an electron 1.21 eV from the conduction-band bottom, at a charge of 0. Methods can differ by half an eV or more on such a carrier, even on one structure.", "The charge 0 is stable by only 0.08 eV, which is within this method's error, so it may not be stable at all. In the study in r²SCAN, the last electron at a charge of −1 is bound hardly more deeply, if at all, than one that traps itself in the perfect crystal, which gains perhaps 0.67 eV with its self-interaction avoided. So it may belong or pass to the host, and that charge may not be stable. HSE06 often makes so wide a gap too narrow, by a few tenths of an eV or, in the widest, by over 2 eV, so levels may lie further from one edge or both than is given, and one just inside the true gap may be missed."], "on_the_method": {"known_error": "Twenty donors' levels were 0.13 eV from measured ones on average, but the eight deeper than 0.1 eV were 0.3 off and the worst 1.2."}}, "run_times": {"this_property": ["Our DFT code, r²SCAN single point (6 atoms, 108 k-points): 5 s on 4 vCPUs (Intel Xeon).", "Our DFT code, HSE06 single point with band energies (6 atoms, 64 k-points, bands at 2 k-points): 18 s on 16 vCPUs (AMD EPYC).", "Our DFT code, r²SCAN single point with band energies (6 atoms, 256 k-points, bands at 4 k-points): 9 s on 4 vCPUs (AMD EPYC).", "Our DFT code, r²SCAN DFPT Γ-point phonons, permittivity and Born charges with their ground state (6 atoms, 108 k-points): 36 s on 4 vCPUs (AMD EPYC 9R45).", "pydefect, finite-size charge corrections, 18 runs: 2 to 3 s each on 4 vCPUs, summing to 39 s.", "Its runs, timed or not, include those on the perfect crystal, and the semilocal search for the defect's structures."]}}